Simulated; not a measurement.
{"property": "binding energies and charge levels of a defect pair", "host": "litharge-type SnO", "formula": "SnO", "space_group": "P4/nmm", "defect": "N on a site of O next to a vacancy of Sn", "symbol": "N_O–v_Sn", "method": "The defects' values and the gaps are calculated by DFT, and not measured. The main ones are the hybrid HSE06's, with r²SCAN's beside them where those were obtained. The program is the DFT code, a plane-wave PAW code, at 420 eV, with one mean-value k-point in each supercell. In every functional the cell is held at r²SCAN's lattice, and the host's sites and the distances between them are r²SCAN's. At each charge r²SCAN relaxed many starts in the small cell (sites, bonds made or broken, spins and random moves), and the best of those in the main cell. HSE06 then relaxed the best few at the charges that might be stable, with further starts where a carrier might settle on one atom. Charged cells have Kumagai and Oba's correction (Phys. Rev. B 89, 195205), by our own code, with the static permittivity. Band edges are the perfect crystal's in the same functional, a hybrid's from a coarse mesh plus r²SCAN's change to a fine one, and they aren't shifted to the measured gap. As a check of the size, r²SCAN's lowest structures were relaxed again in the large cell. There is no spin–orbit coupling, dispersion term or vibrational energy. Each run's spin is collinear and fixed. Open shells with no net spin were tried only on dangling bonds in a covalent crystal, or where some moments had turned over by themselves. Holes on separate anions were mostly tried only with parallel spins, so their net spin is undecided.", "known_error": "Against 60 measured levels of pairs, most of them in Si and none a deep one in an oxide, this method's HSE06 missed by 0.09 eV on average and by at most 0.42, so close levels or spins may be in the wrong order, and 14 of the 60 came out metastable or at or beyond a band's edge. Against 18 measured binding energies HSE06 missed by 0.21 eV on average and by at most 0.74, nearly always binding too strongly. Other functionals' values weren't checked against measurements. Levels in wide-gap oxides and nitrides are probably less sure, since they move with the share of exact exchange. The large cell moved about 95% of r²SCAN's levels and bindings by 0.09 eV or less, though it tends to move a layered host's further. Searching 61 defects again, with three times the random moves, found a lower state in HSE06 for 5 of them, by 0.2 to 0.5 eV, and at 7 of 183 stable charges.", "definitions": "The two parts are nearest neighbours of their kinds of site, and an interstitial lies beside its partner or on an atom beside it. A binding energy is the separate parts' energy less the pair's, so it's positive where they attract. At a fixed charge the parts share it in the cheapest way that their counted states allow, which may leave a hole (h⁺) or an electron (e⁻) to the crystal. At a given Fermi level each has its own stable charge, and electrons come and go at that level. A neutral defect is the lowest of its neutral state and its charged ones with their carriers given to the crystal, at the band's edge or self-trapped. Each charge has the lowest sites, shape and spin that were found for it, so a level may join states on unlike sites. Levels are thermodynamic. Stable charges, structures and unlabelled values are HSE06's. A level at or just beyond an edge is of a localised state, and may lie inside the real gap, above all where HSE06's is too narrow. Another functional's values are for the same charges, from its own valence band, and may lie outside its own gap. They're left out where no such state was obtained in it, or its lowest isn't counted. A state isn't counted if a carrier has over 30% of its weight spread on the far half of the atoms, so shallow, hydrogen-like levels are missing, and such a donor or acceptor shows as charged across the gap. Nor is one in which the host breaks down at an extreme charge, by joining its anions with more holes than the parts bring or by further atoms leaving their sites, though most that have a milder charge's shape do count, as do most pairs with v_O at +2. Such states weren't searched in full. A state's energy is its cell's less the perfect cell's, with its electrons exchanged at the valence band's top and no reservoir for its atoms. Its nearest atoms are in Å from its middle. An atom's moment is the spin in its share of the cell, which can be a neighbour's dangling bond's. A small v is a vacancy.", "notes_with_values_in_HSE06_unless_they_name_another_method": [], "band_gap_eV": {"HSE06": 0.61, "r2SCAN": 0.37}, "binding_energies": {"at_fixed_charge": [{"reaction": "N_O(-1) + v_Sn(-2) + 2 h⁺ → N_O–v_Sn(-1)", "binding_eV": {"HSE06": -0.75}}, {"reaction": "N_O(-1) + v_Sn(-2) → N_O–v_Sn(-3)", "binding_eV": {"HSE06": -1.1, "r2SCAN": -1.09, "r2SCAN_in_the_large_cell": -1.04}}], "by_fermi_level_in_HSE06": [{"fermi_level": "the valence band's top", "reaction": "N_O(-1) + v_Sn(-2) → N_O–v_Sn(-1) + 2 e⁻", "binding_eV": {"HSE06": -0.75}}, {"fermi_level": "mid-gap", "reaction": "N_O(-1) + v_Sn(-2) → N_O–v_Sn(-3)", "binding_eV": {"HSE06": -1.1}}, {"fermi_level": "the conduction band's bottom", "reaction": "N_O(-1) + v_Sn(-2) → N_O–v_Sn(-3)", "binding_eV": {"HSE06": -1.1}}], "between_neutral_defects_in_HSE06": {"binding_eV": {"HSE06": -0.75}, "with_their_carriers_in_the_crystal": ["N_O–v_Sn(-1)", "N_O(-1)", "v_Sn(-2)"]}, "further_apart_in_r2SCAN": {"charge": -3, "about": "Some pairings beyond nearest neighbours, on the nearest pair's kinds of site, each relaxed once at its spin, with no search. A negative energy means that it's bound more strongly.", "pairings": [{"sites_apart_Å": 4.24, "energy_above_the_nearest_pair_eV": {"r2SCAN": -0.83}}, {"sites_apart_Å": 4.41, "energy_above_the_nearest_pair_eV": {"r2SCAN": -0.59}}, {"sites_apart_Å": 4.41, "energy_above_the_nearest_pair_eV": {"r2SCAN": -0.57}}]}}, "stable_charges_in_HSE06": [-1, -3], "charge_transition_levels": [{"transition": "(-1/-3)", "above_valence_band_eV": {"HSE06": 0.18, "r2SCAN": -0.07, "r2SCAN_in_the_large_cell": -0.13}, "below_conduction_band_in_HSE06_eV": 0.44}], "parts_alone": {"N_O": {"stable_charges_in_HSE06": [-1], "charge_transition_levels": []}, "v_Sn": {"stable_charges_in_HSE06": [-2], "charge_transition_levels": []}}, "states": [{"method": "HSE06", "charge": -1, "stable_for_fermi_levels_eV": [0.0, 0.18], "net_spin_μB": 0, "structure": "One N lies between the sites, with 3 Sn at 1.99 to 2.21 Å. A 4-fold site of Sn is empty, 3.34 Å from the N. A 4-fold site of O is empty, 2.89 Å from the N. The two empty sites are 2.22 Å apart. Of the host's other atoms, these have drawn apart: Sn–O from 2.22 to 3.19 Å, Sn–O from 2.22 to 3.09 Å and Sn–O from 2.22 to 2.97 Å.", "energy_eV": {"HSE06": 6215.158}, "of_which_Kumagai_Oba_correction_eV": 0.294, "nearest_atoms": ["N -0.09 0.61 -1.84", "Sn 0.04 0.65 -3.83", "Sn -1.72 -0.70 -1.22", "O 1.59 -2.82 0.34", "Sn 1.37 2.08 -1.06", "Sn 0.01 -3.27 1.66", "O 2.09 0.52 0.16", "Sn 2.15 -1.25 -0.97", "O -2.11 0.74 0.16", "O -1.70 -3.14 0.48", "O -0.12 2.84 0.18", "Sn -1.99 2.67 -0.78"]}, {"method": "HSE06", "charge": -3, "stable_for_fermi_levels_eV": [0.18, 0.61], "net_spin_μB": 0, "structure": "One N lies on a 4-fold site of O, with 3 Sn at 2.04 to 2.06 Å. A 4-fold site of Sn is empty, 2.47 Å from the N.", "energy_eV": {"HSE06": 6215.511}, "of_which_Kumagai_Oba_correction_eV": 1.388, "nearest_atoms": ["N 1.07 0.00 0.62", "Sn 2.71 -0.01 -0.59", "Sn 0.79 -1.77 1.64", "Sn 0.79 1.77 1.64", "O -1.12 -2.08 0.73", "O -3.23 0.04 0.66", "O -1.12 2.13 0.75", "O 2.95 1.99 0.43", "O 2.95 -2.03 0.46"]}], "search": {"charges_tried": [-5, -4, -3, -2, -1, 0, 1], "r2SCAN_relaxations_in_the_small_cell": 340, "r2SCAN_relaxations_in_the_main_cell": 22, "HSE06_relaxations": 2}, "host_crystal": {"lattice": "relaxed in r²SCAN", "primitive_cell_Å": ["3.8076 0.0000 0.0000", "0.0000 3.8076 0.0000", "0.0000 0.0000 4.9395"], "atoms_Å": ["Sn 0.9519 0.9519 1.1471", "Sn 2.8557 2.8557 3.7924", "O 2.8557 0.9519 0.0000", "O 0.9519 2.8557 0.0000"], "static_permittivity_in_r2SCAN_xx_yy_zz": [20.8, 20.8, 11.6], "supercells": {"small": {"atoms": 72, "nearest_image_Å": 11.3}, "main": {"atoms": 120, "nearest_image_Å": 13, "matrix": [[-1, -2, 2], [2, 1, 2], [-2, 3, 0]], "k_point": [0.23, -0.23, -0.25]}, "large": {"atoms": 240, "nearest_image_Å": 17}}}, "run_times": ["search of many r²SCAN relaxations, four at a time, in the small cell, 11 runs (71 to 72 atoms): 595 to 2,527 s each on 16 vCPUs (AMD EPYC).", "r²SCAN relaxation, in the main cell, 28 runs: 53 to 324 s each on 8 vCPUs (AMD EPYC).", "HSE06 band edges, in the primitive cell (4 atoms): 7 s on 32 vCPUs (AMD EPYC).", "r²SCAN band edges, in the primitive cell, 2 runs (4 atoms): 6 to 8 s each on 32 vCPUs (AMD EPYC).", "HSE06 relaxation, in the main cell, 3 runs: 6 to 8 s each on one H100.", "r²SCAN relaxation, in the large cell, 3 runs: 5 to 8 s each on one H100."]}